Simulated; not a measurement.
{"formula": "W2TeSe3", "space_group": "P-6m2", "property": "orbital make-up of the electronic states", "method": {"name": "r²SCAN+rVV10, with Löwdin's projections of the states", "program": "our DFT code", "known_error": "In our tests on 61 crystals, our DFT code and VASP agreed within 0.05 eV on a centre and 1 point on a share nine times in ten, but another choice of orbitals often changes a share by 10 to 60% of itself, and typically moves a centre by 0.1 eV, or by 0.3 for an early metal's d and 0.7 for a metal's p."}, "notes": ["Our DFT code projects the states on free atoms' orbitals, made orthogonal by Löwdin's method, and our own script averages over energy, so counts and shares are approximate.", "A shell's centre is the mean energy of the middle 80% of its filled states, over all its element's atoms, and its marks are the means around their 10% and 90% points. Its count includes its share of the bonds, so a formally empty shell has one too.", "Energies are from the valence-band top, and states are counted down to −17 eV. A shell may have gaps between its marks, so its centre is a mean and needn't be a level. Weight in a distant band can pull a mark far out, and the centre too.", "The shares of the highest filled and the lowest empty state are means over any states that are degenerate with them. Those within 0.3 eV can differ, since a flatter band nearby can outweigh that state.", "The rest of the states lies in shells that aren't named, such as most elements' outer s, or in no orbital, as between the atoms. Most metals' empty p shells aren't projected on, so their neighbours' counts and shares take in part of that weight.", "These states are calculated without spin–orbit coupling, which would split Se 4p, Te 5p and W 5d.", "The remaining notes are on the crystal's structure and ground state.", "Without spin–orbit coupling, a narrow gap in r²SCAN+rVV10 of a compound of Sb, Te, Hg or Tl can be too wide as well as too narrow.", "With spin–orbit coupling a gap in r²SCAN+rVV10 is usually too narrow, so it needn't be nearer the real one than the gap without."], "structure": {"cell": {"a": 3.355, "c": 26.867}, "sites": [["W", "1a", 0, 0, 0], ["W", "1b", 0, 0, 0.5], ["W", "2h", "1/3", "2/3", 0.2429], ["Te", "2h", "1/3", "2/3", 0.4302], ["Se", "2g", 0, 0, 0.1816], ["Se", "2g", 0, 0, 0.3042], ["Se", "2h", "1/3", "2/3", 0.0613]], "relaxed_in": "r²SCAN+rVV10", "starting_structure": "a calculated one from the Alexandria database"}, "values": {"filled_shells": {"W 5d": {"electrons_per_atom": 5.0, "centre_eV": -3.17, "lower_mark_eV": null, "upper_mark_eV": -0.9}, "Te 5s": {"electrons_per_atom": 1.8, "centre_eV": -11.36, "lower_mark_eV": -13.1, "upper_mark_eV": -5.7}, "Te 5p": {"electrons_per_atom": 4.1, "centre_eV": -3.34, "lower_mark_eV": -6.3, "upper_mark_eV": -0.7}, "Se 4p": {"electrons_per_atom": 4.3, "centre_eV": -4.0, "lower_mark_eV": -6.3, "upper_mark_eV": -1.9}}, "shares_within_0.3_eV_of_the_valence_band_top_percent": {"Te 5p": 50, "W 5d": 42, "Se 4p": 1, "the rest": 6}, "shares_within_0.3_eV_of_the_conduction_band_bottom_percent": {"W 5d": 69, "Se 4p": 17, "Te 5p": 4, "Te 5s": 1, "the rest": 9}, "shares_of_the_highest_filled_state_percent": {"W 5d": 78, "Te 5p": 15, "Se 4p": 1, "the rest": 6}, "shares_of_the_lowest_empty_state_percent": {"W 5d": 83, "Se 4p": 6, "the rest": 12}}, "ground_state": {"method": "r²SCAN+rVV10", "program": "our DFT code", "energy_above_hull_meV_per_atom": 33, "magnetic_order": "none"}, "notes_on_the_results": {"notes": ["Part of W 5d lies far down, among the s bands, which pull its lower mark down to −7.9 eV, so that isn't given as a value."]}, "run_times": {"this_property": ["Our DFT code, r²SCAN+rVV10 single point with density of states (12 atoms, 300 k-points, 1,083-point k-mesh for the density of states): 37 s on 16 vCPUs (AMD EPYC)."]}}